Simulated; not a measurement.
{"formula": "ZrTiRh6", "space_group": "P6_3/mmc", "property": "electric field gradients and quadrupole couplings", "method": {"name": "r²SCAN", "program": "dft", "known_error": "In our tests on 74 crystals, 83 quadrupole couplings of various elements lay typically 10% from the measured ones, and within 25% four times in five, though small ones can be far off."}, "notes": ["The gradients are for atoms at rest. Vzz is the tensor's principal value of largest size. A coupling is the size of eQVzz/h, for the isotope's tabulated quadrupole moment Q (Stone, IAEA, INDC(NDS)-0833, 2021). A site's number counts its element's sites in the structure's order."], "caution": "Some of these results are doubtful; see the notes after them.", "structure": {"cell": {"a": 5.504, "c": 8.902}, "sites": [["Zr", "2c", "1/3", "2/3", 0.25], ["Ti", "2a", 0, 0, 0], ["Rh", "6g", 0.5, 0, 0], ["Rh", "6h", 0.8325, 0.665, 0.25]], "relaxed_in": "r²SCAN", "starting_structure": "a calculated one, made by putting other elements into a structure from the Materials Project or the Crystallography Open Database and relaxing it with the learned potential PET-OMat"}, "values": {"sites": {"Zr": {"Vzz_1e21_V_per_m2": -0.49, "asymmetry": 0.0, "isotope": "91Zr", "quadrupole_coupling_size_MHz": 2.07, "highest_NQR_line_MHz": 0.621}, "Ti": {"Vzz_1e21_V_per_m2": -0.98, "asymmetry": 0.0, "Vzz_axis": "along c", "isotope": "49Ti", "quadrupole_coupling_size_MHz": 5.88, "highest_NQR_line_MHz": 1.26}, "Rh1": {"Vzz_1e21_V_per_m2": -4.74, "asymmetry": 0.36}, "Rh2": {"Vzz_1e21_V_per_m2": 3.18, "asymmetry": 0.14}}}, "ground_state": {"method": "r²SCAN", "program": "dft", "energy_above_hull_meV_per_atom": 48, "magnetic_order": "none"}, "notes_on_the_results": {"notes": ["At Zr, Rh1 and Rh2, a coarser mesh of k-points may change the gradient by up to a quarter, or by 0.04 × 10²¹ V/m² where it is small."]}, "run_times": {"this_property": ["r²SCAN single point with electric field gradients (16 atoms, 1,008 k-points): 11 s on 16 vCPUs (AMD EPYC).", "r²SCAN single point with electric field gradients (16 atoms, 486 k-points): 24 s on 4 vCPUs (AMD EPYC).", "Together these used 4.5 vCPU-minutes."]}}